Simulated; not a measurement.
{"step": "Al(CH3CH(CH2)CH3)(CH3)* → Al(CH3)* + CH3CH(CH2)CH3*", "abbreviations": {"CH3CH(CH2)CH3": "isobutyl, C4H9"}, "face": "D0₂₃-ZrAl₃(110)", "about": "Part of a network of reactions for the thermal atomic layer deposition of ZrAl3 on itself. The slab was cut from the crystal at rev-vdW-DF2's lattice (a = 4.007, c = 17.296 Å), and is 8.6 Å thick, with its lowest 57% of atoms held and Al outermost. In rev-vdW-DF2 it had the lowest surface energy of 26 endings of 5 low-index faces that aren't polar, each in its smallest cell, at chemical potentials midway between those of the film's equilibria with its two neighbouring solids. In rev-vdW-DF2's tests of this slab with Cl, CO and an adatom, a finer k-mesh than the energies' moved an energy of adsorption by up to 0.03 eV (1.9%), a wider cell (where the site was the same) by 0.01 eV (0.7%), and more held layers by 0.05 eV (3.6%), where the percentages are of those energies' mean size. The film is taken to be this form of the crystal, though it may grow in another, or be amorphous.", "method": "Plane-wave PAW DFT in our DFT code. rev-vdW-DF2 made the structures and vibrations, from starts that learned potentials proposed, and r²SCAN+rVV10, optB88-vdW and RPBE are single points on those structures. optB88-vdW is close kin to rev-vdW-DF2, so their agreement shows little, and RPBE has no dispersion, so it binds large fragments too weakly. A star marks what is adsorbed. Each fragment is alone in its cell on a clean face, where a film that grows is crowded and rough. Energies are electronic, with no zero-point energy unless they say so. The slab is Al66Zr18, with its lowest 48 atoms held, in a cell of 1.47 nm² by 27.5 Å, with a dipole correction. Its k-mesh is 2×2 shifted for structures and 3×3 shifted for energies, which are extrapolated from a Gaussian smearing of 0.2 eV. Each energy had a search for lower electronic states. rev-vdW-DF2's also tested for a magnet, and the other methods have spin only where it found one. Wavenumbers are with the slab held still, so by the reduced mass the stretch of a bond to one of its atoms is too low, by up to about half where that atom is much the lighter. Reactants and products are each at their lowest found, and apart, from runs that aren't among those timed here. Atoms count as bonded within 1.22 times the sum of their covalent radii plus 0.1 Å, and hollows of different stacking aren't told apart.", "search": "The learned potential PET-MAD began 18 scans and 40 guesses with the bonds half made, and refined the lowest, which it also tried at 24 other places. Another learned potential climbed from 32 copies of the lowest tops. DFT tried 3 of the lowest paths, and a lower one may exist. Moves between sites and conformers are taken to be faster than the step. One calculator jumped between all these structures, which is the likely cause of any warning on its trajectory's energy.", "known_errors": ["Against 15 barriers of small molecules on Ru, Rh, Ir and NiAl, derived from measurements (three are those of functionals that match molecular beams, one of them RPBE), the mean absolute error was 0.41 eV (46% of the mean size) in rev-vdW-DF2, 0.50 (55%) in r²SCAN+rVV10, 0.35 (39%) in optB88-vdW and 0.16 (18%) in RPBE. On average rev-vdW-DF2 put the 7 from the gas 0.56 eV (77%) too low, the 5 splittings on the surface 0.29 eV (31%) too low and the 3 recombinations 0.28 eV (22%) too high. In rev-vdW-DF2, 29 differences between them of over 0.2 eV (0.87 on average) were 58% off, and 86% had the right sign. So rev-vdW-DF2 missed our pass mark (0.2 eV and 25%, with differences under 50% off and 85% right in sign). RPBE met it. Trends between faces are barely tested. No measured case had a halogen, a precursor or a large ligand, or was on Mo or a silicide.", "In all 26 whole reactions that were checked against tabulated enthalpies (of metal halides, carbonyls and RuO₄), all four methods put the way from the gaseous precursor to the film too far uphill, by a mean 1.6 to 1.9 eV a molecule (47% to 57% of the mean size). Their spread doesn't show this error, and how it's shared among the steps is unknown.", "A random 162 steps were searched again on PET-MAD alone, about three times as hard and from another seed. In rev-vdW-DF2 its top was over 0.1 eV lower (about 14% of a typical barrier) in 24, and that much higher in 11. Only 10 of the lower ones were converged saddles that lead to the products, and those were at most 0.5 eV lower.", "As a test of the program alone, VASP made r²SCAN+rVV10 single points on the same structures for 1099 steps of smaller fragments without spin. Its barriers differed from our DFT code's by a mean 0.004 eV (0.6% of their mean size), and by at most 0.03."], "outcome": "On the lowest proposed path DFT found no saddle, and its start relaxed straight to the products. The top is no stationary point: DFT relaxed it with its reacting coordinates held where PET-MAD's path was highest, and with springs on any other bond within the adsorbate that was about to part.", "top_above_the_reactants_eV": {"rev-vdW-DF2": -0.03, "r²SCAN+rVV10": -0.02, "optB88-vdW": -0.02, "RPBE": -0.04, "range": "0.02 eV, of values near zero (0.01 eV without RPBE)"}, "reaction_energy_eV": {"rev-vdW-DF2": -0.14, "r²SCAN+rVV10": -0.15, "optB88-vdW": -0.14, "RPBE": -0.3, "range": "0.16 eV, 88% of their mean size (0.01 eV without RPBE)", "signs": "agree"}, "rates": {"about": "By transition-state theory, at kT/h over the highest in free energy of the top and the two sides, with no tunnelling, diffusion or count of equivalent paths. Where two fragments meet, a constant is per site, and is to be multiplied by both coverages. The adsorbate's atoms vibrate harmonically on a rigid slab, with imaginary modes and those under 50 cm⁻¹ raised to that, which understates the entropy of what is loosely bound.", "°C": [200, 300, 400], "forward": "In every method its free energy only falls, so it's at the theory's ceiling of kT/h, about 1e13 per s.", "backward": {"rev-vdW-DF2_zero_point_change_to_the_top_eV": 0.01, "rev-vdW-DF2_prefactor_over_the_top_at_300_°C_per_s": "8.4e+11", "log10_rate_constant_per_s": {"rev-vdW-DF2": [10.3, 10.6, 10.9], "r²SCAN+rVV10": [10.1, 10.5, 10.8], "optB88-vdW": [10.3, 10.6, 10.9], "RPBE": [8.5, 9.2, 9.7], "range": [1.8, 1.4, 1.2], "range_without_RPBE": [0.2, 0.1, 0.1]}}}, "in_rev-vdW-DF2": {"apart": {"Al(CH3CH(CH2)CH3)(CH3)*": "Al to 3 Al and 1 Zr; C to 1 Al", "Al(CH3)*": "Al to 5 Al", "CH3CH(CH2)CH3*": "C to 1 Al"}, "along_the_path": {"top": {"eV_against_the_top_on_the_structures_mesh": 0.0, "parting_Al1–C2_Å": 2.61, "bonded": "Al to 3 Al and 1 Zr; C to 1 Al"}, "after": {"eV_against_the_top_on_the_structures_mesh": -0.18, "parting_Al1–C2_Å": 3.59, "bonded": "Al to 3 Al and 1 Zr; C to 1 Al"}}, "at_the_top": {"bonds_to_the_slab_Å": {"Al1–Al(s)": [2.69, 2.87, 3.12], "Al1–Zr(s)": [2.75], "C2–Al(s)": [2.09]}, "own_bonds_Å": {"C2–C5": 1.54, "C5–C7": 1.53, "C5–C11": 1.53, "Al1–C15": 1.97}, "bader_charge_e": -0.7, "bader_charges_e": {"Al1": 0.82, "C2": -0.73, "C5": 0.08, "C7": 0.03, "C11": 0.01, "C15": -0.72}, "work_function_eV": {"clean": 4.21, "with_it": 3.95}, "d_band_centre_of_the_bonded_atoms_when_clean_eV": 1.24, "largest_move_of_a_slab_atom_Å": 0.19, "wavenumbers_cm-1": "45i 38 46 63 78 104 108 124 145 180 215 236 244 290 363 390 515 561 608 626 661 799 890 923 938 976 1043 1146 1151 1175 1177 1272 1283 1342 1361 1376 1393 1397 1426 1435 1446 1449 2728 2888 2908 2909 2923 2925 2974 2990 2990 2998 3005 3011", "structure_Å": "Al1 0.00 0.00 1.27; C2 -0.39 2.38 2.27; H3 -0.69 1.52 2.90; H4 -1.28 3.04 2.35; C5 0.82 3.07 2.92; H6 1.09 3.95 2.28; C7 0.47 3.63 4.30; H8 1.32 4.16 4.74; H9 -0.38 4.32 4.24; H10 0.19 2.81 4.98; C11 2.05 2.17 2.99; H12 2.33 1.77 2.00; H13 1.87 1.31 3.67; H14 2.93 2.72 3.37; C15 0.18 -0.98 2.97; H16 1.24 -1.14 3.22; H17 -0.30 -0.50 3.84; H18 -0.28 -1.97 2.84; Zr(s) -0.01 -0.09 -1.48; Al(s) -0.53 2.40 0.18; Al(s) -2.56 0.37 0.01; Al(s) 2.61 -0.63 -0.31"}}, "notes": ["In RPBE the top lies below the reactants or the products, so the barrier is only the rise to the higher of those."], "run_times": ["a search for a fragment's poses with the learned potential PET-MAD (102 atoms): 1,242 s on 16 vCPUs (Intel Xeon).", "a search for a step's saddles with the learned potential PET-MAD (102 atoms): 1,633 s on 16 vCPUs (Intel Xeon).", "rev-vdW-DF2 search for a saddle and its ends in our DFT code, with the learned potential PET-MAD choosing the steps, 2 runs (102 atoms): 121 to 505 s each on 16 vCPUs (AMD EPYC).", "rev-vdW-DF2 relaxation of a slab in our DFT code (84 atoms): 34 s on 16 vCPUs (Intel Xeon).", "rev-vdW-DF2 single point on a slab in our DFT code, with a search for lower electronic states, 3 runs (84 to 102 atoms): 20 to 374 s each on 16 vCPUs (AMD EPYC, Intel Xeon).", "r²SCAN+rVV10 single point on a slab in our DFT code, with a search for lower electronic states, 2 runs (84 to 102 atoms): 112 to 136 s each on 16 vCPUs (AMD EPYC).", "optB88-vdW single point on a slab in our DFT code, with a search for lower electronic states, 2 runs (84 to 102 atoms): 71 to 103 s each on 16 vCPUs (AMD EPYC, Intel Xeon).", "RPBE single point on a slab in our DFT code, with a search for lower electronic states, 2 runs (84 to 102 atoms): 30 to 77 s each on 16 vCPUs (AMD EPYC, Intel Xeon).", "searches for saddles and their ends with a learned potential, and not DFT (102 atoms): 29 s on one shared H100.", "rev-vdW-DF2 force constants of an adsorbate by finite differences in our DFT code, 3 runs (102 atoms): 953 to 1,697 s each on 16 vCPUs (Intel Xeon)."]}